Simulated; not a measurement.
{"formula": "Zn2Ti3O8", "space_group": "P4_332", "property": "point defect", "of": {"defect": "N on O's site", "site": ["O", "8c", 0.3916, 0.3916, 0.3916]}, "method": {"name": "r²SCAN supercell at one k-point, searched from several starting structures in PBEsol, relaxed in VASP, given its energies by single points in our DFT code, corrected for its size, and set against HSE06's band edges", "program": "VASP 6.6.1 for the supercells' structures, with our DFT code for their energies, our DFT code for the band edges and the permittivity, and pydefect 0.10.1 for the correction", "known_error": "Twenty-four acceptors' levels were 0.26 eV from measured ones on average, and mostly too deep; formation energies were 0.5 eV off for Schottky and Frenkel pairs, nearly all in halides, and a like calculation of neutral oxygen vacancies was 0.8 eV off. All those tests but the oxygen vacancies' had VASP's energies for the supercells, and not our DFT code's. The cells weren't relaxed again in our DFT code, which would usually change the energies only slightly. A capture's relaxation and emission peak are more sensitive to that."}, "notes": ["Its structure at a charge of +1 isn't described here, and may differ by bonds that are broken or made. No charge more positive than +3 was calculated, though it may reach one, so a level may be missing, and the formation energy too high. Only the nearest neighbours are listed, so longer bonds may be left out. In such a compound of Ti, HSE06's gap may be too wide as well as too narrow, and the levels' depths err with it. The edges' error also passes into the formation energies of charged states, and of those with a shallow or localised carrier.", "The remaining notes are on the crystal's structure and ground state.", "In a wide-gap oxide of Ti, V, Nb, Ta, Mo or W, the gap in r²SCAN is typically 0 to 15% below the measured edge of absorption, by our tests."], "caution": "Some of these results are doubtful; see the notes after them.", "structure": {"cell": {"a": 8.375}, "sites": [["Zn", "8c", 0.2565, 0.2565, 0.2565], ["Ti", "12d", 0.125, 0.3628, 0.8872], ["O", "8c", 0.3916, 0.3916, 0.3916], ["O", "24e", 0.1071, 0.1397, 0.3911]], "relaxed_in": "r²SCAN", "starting_structure": "a calculated one from the Open Quantum Materials Database"}, "values": {"host_band_gap_eV": 4.42, "stable_charges": null, "transition_levels": [{"charges": "+3/+2", "above_valence_band_eV": null, "below_conduction_band_eV": null}, {"charges": "+2/+1", "above_valence_band_eV": null, "below_conduction_band_eV": null}, {"charges": "+1/-1", "above_valence_band_eV": null, "below_conduction_band_eV": null}], "formation_energy_with_fermi_level_at_valence_band_top_eV": {"+3": null, "+2": null, "+1": null, "0": 2.96, "-1": 4.49}, "formation_energy_with_fermi_level_in_mid_gap_eV": null, "growth_for_these_energies": {"favours_the_defect": "most", "chemical_potentials_from_elements_at_0_K_eV": {"N": -1.03, "O": -3.38}, "in_equilibrium_with": ["N₂ gas at 1000 K and 1 bar", "elemental Zn", "solid TiO₂ from the Materials Project"]}, "unpaired_electrons": {"+3": null, "+2": null, "+1": null, "-1": 0}, "capture_of_a_carrier": {"charge_before": 0, "captures": "electron", "zero_phonon_line_eV": 2.89, "relaxation_energy_eV": 1.12, "mean_phonon_energy_meV": 65, "huang_rhys_factor": null, "classical_barrier_to_nonradiative_capture_eV": null, "emission_peak_if_radiative_eV": 1.77, "emission_width_at_300_K_eV": 0.69}}, "ground_state": {"method": "r²SCAN", "program": "our DFT code", "energy_above_hull_meV_per_atom": 0, "magnetic_order": "none"}, "notes_on_the_results": {"notes": ["Charges from +3 to −1 were calculated, in a supercell of 104 atoms whose images lie 11.8 Å apart. There, at one mean-value k-point, away from Γ, VASP relaxed 18 defect structures with PBEsol, and then, with r²SCAN, the best at each charge that the defect held. A relaxation stops, often at its first step in the second functional, once it is predicted to gain under 4 meV more in the first or 8 meV in the second, and that gain is counted. One that runs out of steps may have up to 50 meV left. The size correction (after Kumagai and Oba) uses a static permittivity of 23. Of two sites it is on the one that is lowest at a charge of −1, by 0.19 eV in PBEsol. Its other charges were started only there, and on another site its levels may differ.", "Aligned by the mean electrostatic potential, HSE06's valence-band top lies 0.75 eV below r²SCAN's, and its conduction-band bottom 0.56 eV above r²SCAN's, whose gap is 3.11 eV with the supercell's settings. Unless it is said below, a deep level stays put while those edges move, so its depth changes by that edge's shift.", "The formation energies and levels are from single points in our DFT code with r²SCAN, at the same k-point, on the structures that VASP relaxed: the perfect cell's and the defect's at charges of +3, +2, +1, 0 and −1. The elements' energies are our DFT code's too, as the chemical potentials are. The structures, the spins, the orbitals that decide which states count and the relaxation that follows a capture are VASP's. So are r²SCAN's own gap and band edges above.", "At a charge of −1, it has 1 Zn at 1.94 Å and 3 Ti at 1.98 Å, where O had 1 Zn at 1.96 Å and 3 Ti at 2.06 Å. At a charge of +2, with one unpaired electron and 66% of the atoms' spin on one N, it has 1 O at 1.38 Å, 1 Zn at 1.99 Å and 1 Ti at 2.09 Å, where O had 1 Zn at 1.96 Å and 3 Ti at 2.06 Å (of which 2 Ti are now 2.50 to 3.14 Å away), and lies 0.9 Å off the site. At a charge of +3, it has 2 O at 1.46 Å, 1 Ti at 1.97 Å and 1 Zn at 2.09 Å, where O had 1 Zn at 1.96 Å and 3 Ti at 2.06 Å (of which 2 Ti are now 3.21 to 3.24 Å away), and lies 1.3 Å off the site.", "At a charge of 0 the defect can capture an electron from the conduction-band bottom, which frees 2.89 eV. The atoms then move, by 1.8 amu^½ Å in mass-weighted distance, and give 1.12 eV to phonons, so the emission peaks at 1.77 eV. Of that relaxation, 0.30 eV is the correction for the cell's size, mostly for the ions' polarisation beyond it. The motion and its forces are only those within the cell. By the forces that set off that motion, the phonons' mean energy is 65 meV. That makes the band 0.63 eV wide at half its height in the cold, and 0.69 eV at 300 K. The classical barrier to capture and the Huang–Rhys factor are too sensitive to the small forces that were left on the initial structure to be given. Any error in HSE06's gap passes into these energies. This capture is at the level (0/−1), 1.53 eV above the valence-band top and 2.89 eV below the conduction-band bottom. That isn't among the levels above, since the state at a charge of 0 didn't come out stable. In that state, with one unpaired electron and 60% of the atoms' spin on one N, it has 1 Zn at 1.93 Å and 3 Ti at 2.06 to 2.15 Å, where O had 1 Zn at 1.96 Å and 3 Ti at 2.06 Å. Stiff modes rule the phonons' mean energy, so a Huang–Rhys factor made from it would be a lower bound. In our tests in GaN, this method's emission peaks were 0.15 to 0.9 eV too low.", "The closed shell at a charge of +1 came out unstable beside a stable open one, from whose structure it wasn't started. So a lower form or spin of it may have been missed, and its energy and levels aren't settled. That charge may be the lowest in mid-gap, so the energy there isn't settled.", "These numbers aren't settled, and are only for information. In mid-gap the formation energy came out at 2.28 eV.", "N₂ and O₂ are taken as no richer than at 1000 K and 1 bar, and all else is at 0 K. With the Fermi level near enough to the valence-band top its energy is below zero, so it would form until it had pushed the Fermi level back.", "With two or more holes, this defect may have a lower structure than the search found, since the atoms around it can then bond or move in more ways than were tried. So the values that this is likeliest to change aren't given, and the others are for the structures that were found.", "The remaining notes are on the crystal's structure and ground state.", "Learned potentials relaxed some other structures of this formula and put them higher, and DFT didn't calculate them, so one may still be lower."]}, "run_times": {"this_property": ["Our DFT code, r²SCAN single point, 7 runs: from 46 s (52 atoms, 3×3×3 k-mesh) to 2.3 min (104 atoms, 1 k-point, spin-polarised) on 4 vCPUs (Intel Xeon), summing to 8.3 min.", "Our DFT code, HSE06 single point with band energies (52 atoms, 3×3×3 k-mesh, bands at 1 k-point): 3.3 min on 32 vCPUs (AMD EPYC).", "Our DFT code, r²SCAN single point with band energies (52 atoms, 32 k-points, bands at 4 k-points): 13 s on 16 vCPUs (AMD EPYC).", "Our DFT code, r²SCAN DFPT Γ-point phonons, permittivity and Born charges with their ground state (52 atoms, 3×3×3 k-mesh, further k-points of its own for the field's response): 6.8 min on 4 vCPUs (AMD EPYC 9R45).", "pydefect, finite-size charge corrections, 21 runs: 1 to 3 s each on 4 vCPUs (AMD EPYC), summing to 42 s.", "Its runs, timed or not, include those on the perfect crystal, and any on an element, but not those behind its hull of competing phases."]}}